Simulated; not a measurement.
{"series": "Guests making the same hops into vacancies of amorphous Hf₄₁Si₁₁N₄₈, in which only the guest changes", "guest": "Ru", "host": "amorphous Hf₄₁Si₁₁N₄₈", "what": "One Ru atom on a site of Hf, hopping into a vacancy of that site's element beside it. A real glass needn't diffuse by vacancies, which can close up, above all when it's warm.", "method": "Plane-wave PAW DFT in our DFT code, in neutral cells at the host's own lattice, with a Gaussian smearing of 0.1 eV and no vibrational terms. r²SCAN relaxed the atoms to about 0.025 eV/Å, and ran climbing-image elastic bands to 0.06, at the one k-point (¼, ¼, ¼) and without the program's default test that a top has only one unstable direction. Its energies are single points with a search for lower electronic states, on a shifted 2×2×2 mesh, with a smooth cutoff centred on 510 eV, and are extrapolated to no smearing. PBEsol and RPBE have the same structures, scaled to the host's volume in that functional, with no relaxation or search of their own, so a very low barrier can come out negative. They start from r²SCAN's state, or for a foreign guest from V to Ni afresh, with a moment on it.", "search": "The learned potential PET-MAD-S 1.6 tried 24 random vacancies, each with up to three of its nearest like atoms. 21 stayed open at both ends of a hop with a barrier, and each took its easiest such hop. r²SCAN ran 12 of them for the host's own atom, and these are among those that it confirmed. So they aren't a fair sample of all its sites, and probably favour that atom over a guest. A guest starts from that atom's band. The potential also relaxed three bowed paths for it, and r²SCAN ran the lowest that went another way, if that was about as low. Other neighbours' hops, and the vacancy's way back round the guest, weren't tried.", "definitions": "The substitution energy is that of exchanging a host atom for the guest, with both elements as reservoirs. It and the binding count from any lower state to which the host relaxed once its atom was put back (host_settled_by_eV). A vacancy's formation energy is against its own element too. The binding is positive where the guest makes the vacancy cheaper to form. The barrier is the path's top over its start. The activation over the host's own atom is the guest's barrier, less that atom's on the same hop and less the binding. An element's reference is its crystal, relaxed in each functional: hexagonal close-packed Ru; hexagonal close-packed Hf. A rate is (kT/h) exp(−barrier/kT), with that prefactor assumed, for a guest that is already at the start. It ignores the hop back, and so is no rate of diffusion. Neighbours lie within 0.45 Å of the sum of the two covalent radii. Charges and volumes are Bader's, and are null where the program warned of unstable basins at or beside the guest, and for Be, whose charges proved erratic. Moments are Hirshfeld's, and in a host that is otherwise no magnet a small one on the cell alone may be an artefact. atoms_near lists those within 3.6 Å of the guest, by their x, y and z from it in Å. band is at the one k-point, and gives each image's distance of the guest from its start in Å, and its energy in eV. Of the other bands, an unfinished one was usually stopped as too high, so its top is no saddle, and one to no well ends under 0.05 eV below its top. band's_warnings are the program's own codes. estimated_change_at_a_relaxed_volume_eV comes from the pressures and the bulk modulus, and isn't included in any value.", "lab_check": "This sort of host hasn't been checked. In metallic glasses, changes between guests in the main method's mean activation over the host's own atom missed those in measured activation energies of diffusion by 105% of their size.", "known_errors": "Sites differ, and one guest's barriers in one host scatter by a median 60% of their mean. A missed path leaves a barrier too high. Twice as many bowed paths from another seed moved 48 barriers by a mean of 0.000 eV (0.0% of their mean size). Going from the one k-point to the mesh moved 1309 barriers of voids and vacancies by a mean of 0.05 eV (5% of their mean size), and a 3×3×3 mesh then moved 16 voids' barriers by a mean of 0.02 eV (1% of their mean size). VASP's r²SCAN, on the same structures, differed from 23 barriers by a mean of 0.005 eV (0.5% of their mean size). The test of a top's order left 13 voids' barriers unchanged, 12 of them in metallic glasses. Three more, in trial cells of nitrides, gave no comparison, as the repeat found a lower start. No larger cell was tried.", "the_host": {"cells": "3 periodic cells with no surface, chosen from four or five for a low energy and no strong Bragg peak, though so small a cell can be partly ordered or demixed. Learned potentials quenched them from the melt (NEP89, under 1 GPa, at about 600 K/ps; PET-MAD-S 1.6 at about 300 K/ps), with springs to keep hot anions from pairing. The learned PET-MAD-S 1.6 annealed each briefly and kept whichever of 430 or more local disturbances, swaps of unlike atoms among them, lowered it, and r²SCAN relaxed it to about zero stress. Such a glass can still settle further, and a deposited film can be more porous, less pure or crystalline.", "atoms_in_a_cell": {"Hf": 46, "N": 54, "Si": 12}, "in_r²SCAN_without_spin": {"density_g_cm3": 9.89, "one_cell's_rough_bulk_modulus_GPa": 170, "states_at_the_Fermi_level_per_eV_and_atom": 0.15, "mean_Bader_charges_e": {"Hf": 2.19, "N": -1.85, "Si": -0.09}}}, "over_the_hops": {"on_Hf_sites": {"substitution_energy_eV": {"count": 4, "mean": {"RPBE": 3.28}, "r²SCAN's_range": [2.18], "methods'_agreement_beyond_0.05_eV": {"on_each_member's_sign": {"agree": 4, "disagree": 0}, "on_each_pair's_order": {"agree": 6, "disagree": 0}}}, "binding_to_the_vacancy_eV": {"count": 3, "mean": {"PBEsol": -0.58, "RPBE": -0.68}, "r²SCAN's_range": [-1.25], "r²SCAN's_standard_error": 0.25, "methods'_agreement_beyond_0.05_eV": {"on_each_member's_sign": {"agree": 3, "disagree": 0}, "on_each_pair's_order": {"agree": 3, "disagree": 0}}}, "barrier_eV": {"count": 4, "mean": {"r²SCAN": 1.15, "PBEsol": 1.06, "RPBE": 1.15}, "r²SCAN's_range": [0.86, 1.84], "r²SCAN's_standard_error": 0.23, "methods'_agreement_beyond_0.05_eV": {"on_each_member's_sign": {"agree": 4, "disagree": 0}, "on_each_pair's_order": {"agree": 5, "disagree": 0, "too_close_to_tell": 1}}}, "activation_over_the_host's_own_atom_eV": {"count": 3, "mean": {"RPBE": -0.27}, "r²SCAN's_range": [-0.63, 0.14], "r²SCAN's_standard_error": 0.24, "methods'_agreement_beyond_0.05_eV": {"on_each_member's_sign": {"agree": 2, "disagree": 0, "too_close_to_tell": 1}, "on_each_pair's_order": {"agree": 2, "disagree": 1}}}}}, "hops": [{"hop": 1, "cell": 1, "between_sites_of": "Hf", "no_binding": "The guest's places with and without the vacancy are 1.5 Å apart, so the difference between two sites might count as binding.", "doubts": ["At the start, the guest lies over 1 Å from its place in the hop of the host's own atom.", "Some of these results are doubtful; see the notes after them."], "barrier_eV": {"r²SCAN": 1.84, "PBEsol": 1.45, "RPBE": 2.01}, "end_over_start_eV": {"r²SCAN": 1.03, "PBEsol": 0.58, "RPBE": 1.32}, "substitution_energy_eV": {"PBEsol": 3.95, "RPBE": 3.67}, "barrier_of_the_host's_own_atom_eV": {"r²SCAN": 1.19, "PBEsol": 1.19, "RPBE": 1.15}, "vacancy's_formation_energy_with_no_guest_eV": {"r²SCAN": 2.81, "PBEsol": 3.36, "RPBE": 2.31}, "log10_of_the_hop's_rate_per_s": {"100 °C": {"r²SCAN": -12.0, "PBEsol": -6.7, "RPBE": -14.3, "spread": 7.6}, "400 °C": {"r²SCAN": -0.6, "PBEsol": 2.3, "RPBE": -1.9, "spread": 4.2}}, "in_r²SCAN": {"with_no_vacancy": {"distance_from_the_site_Å": 0.3, "neighbours": {"Hf": {"count": 7, "shortest_Å": 2.88, "mean_Å": 3.2}, "N": {"count": 5, "shortest_Å": 2.11, "mean_Å": 2.31}, "Si": {"count": 1, "shortest_Å": 2.45, "mean_Å": 2.45}}, "charge_e": 0.54, "volume_Å³": 14.8, "moment_μB": 0.0}, "at_the_start": {"neighbours": {"Hf": {"count": 4, "shortest_Å": 2.87, "mean_Å": 2.92}, "N": {"count": 2, "shortest_Å": 2.16, "mean_Å": 2.22}, "Si": {"count": 2, "shortest_Å": 2.27, "mean_Å": 2.33}}, "volume_Å³": 20.0, "moment_μB": 0.0, "atoms_near": "N 1.91 -0.79 -0.63; Si -2.20 -0.11 0.55; N -0.01 1.75 -1.47; Si 1.25 -1.98 0.48; Hf 0.94 -1.50 -2.25; Hf -1.39 0.50 -2.49; Hf -1.56 -2.36 -0.81; Hf -0.79 -1.43 2.46; N 1.37 0.17 2.64; N 0.50 -3.17 -0.53; Si -0.25 3.32 -0.81; N -0.73 2.63 2.33"}, "at_the_top": {"neighbours": {"Hf": {"count": 6, "shortest_Å": 3.15, "mean_Å": 3.3}, "N": {"count": 4, "shortest_Å": 2.0, "mean_Å": 2.11}, "Si": {"count": 1, "shortest_Å": 2.8, "mean_Å": 2.8}}, "charge_e": 0.81, "volume_Å³": 17.2, "moment_μB": 1.2, "cell's_moment_μB": 1.8, "moment's_size_in_each_method_μB": {"r²SCAN": 1.2, "PBEsol": 0.4, "RPBE": 0.8}, "atoms_near": "N 0.43 -1.95 -0.03; N -1.46 0.79 -1.21; N -0.25 2.05 0.75; N 2.06 -0.01 0.80; Si -1.67 2.23 -0.28; Hf -0.43 -2.56 -1.78; Hf -0.30 1.05 -2.95; Si -0.35 -3.04 1.06; Si -2.93 -1.18 0.80; Hf 2.45 -2.08 0.59; Hf 1.63 0.15 2.87; N -0.15 -1.03 3.14; N 1.24 2.32 -2.05; Hf 1.17 3.21 -0.25; N 2.18 -0.37 -2.70; N -0.82 -1.04 -3.24; Hf -2.75 -0.58 -2.14"}, "moving_most_across_the_top": "Si, 3.3 Å from the guest", "at_the_end": {"neighbours": {"Hf": {"count": 7, "shortest_Å": 2.86, "mean_Å": 3.26}, "N": {"count": 6, "shortest_Å": 2.18, "mean_Å": 2.23}, "Si": {"count": 1, "shortest_Å": 2.89, "mean_Å": 2.89}}, "charge_e": 0.93, "volume_Å³": 14.5, "moment_μB": 0.0}, "jump_Å": 2.97, "neighbours_left_behind": 5, "other_atoms_that_moved_over_1_Å": [], "band": [[0.0, 0.0], [0.2, 0.2], [0.4, 0.5], [0.7, 1.13], [1.1, 1.66], [1.5, 1.71], [1.7, 1.77], [1.9, 1.99], [2.1, 1.98], [2.7, 1.42], [3.0, 1.04]], "other_bands'_tops_eV": ["2.19"], "moved_with_spin": false, "rise_in_the_cell's_pressure_from_start_to_top_GPa": -1.24, "estimated_change_at_a_relaxed_volume_eV": {"barrier": 0.04}}, "notes_on_the_results": {"doubts": ["The single points' electronic states put r²SCAN's barrier about 0.2 eV lower than those in which the atoms were moved."]}}, {"hop": 2, "cell": 1, "between_sites_of": "Hf", "doubts": ["Some of these results are doubtful; see the notes after them."], "barrier_eV": {"r²SCAN": 0.92, "PBEsol": 0.89, "RPBE": 0.94}, "end_over_start_eV": {"r²SCAN": -0.45, "PBEsol": -0.56, "RPBE": -0.44}, "substitution_energy_eV": {"r²SCAN": 2.18, "PBEsol": 2.64, "RPBE": 2.07}, "binding_to_the_vacancy_eV": {"r²SCAN": -0.56, "PBEsol": -0.45, "RPBE": -0.5}, "activation_over_the_host's_own_atom_eV": {"r²SCAN": 0.14, "PBEsol": -0.01, "RPBE": 0.07}, "barrier_of_the_host's_own_atom_eV": {"r²SCAN": 1.35, "PBEsol": 1.35, "RPBE": 1.36}, "vacancy's_formation_energy_with_no_guest_eV": {"r²SCAN": 2.23, "PBEsol": 2.63, "RPBE": 1.91}, "log10_of_the_hop's_rate_per_s": {"100 °C": {"r²SCAN": 0.4, "PBEsol": 0.8, "RPBE": 0.2, "spread": 0.6}, "400 °C": {"r²SCAN": 6.2, "PBEsol": 6.5, "RPBE": 6.1, "spread": 0.4}}, "in_r²SCAN": {"with_no_vacancy": {"distance_from_the_site_Å": 0.5, "neighbours": {"Hf": {"count": 9, "shortest_Å": 2.62, "mean_Å": 3.22}, "N": {"count": 2, "shortest_Å": 2.19, "mean_Å": 2.26}, "Si": {"count": 2, "shortest_Å": 2.5, "mean_Å": 2.53}}, "charge_e": -0.32, "volume_Å³": 19.5, "moment_μB": 0.0}, "at_the_start": {"neighbours": {"Hf": {"count": 7, "shortest_Å": 2.75, "mean_Å": 3.09}, "N": {"count": 3, "shortest_Å": 2.09, "mean_Å": 2.18}, "Si": {"count": 2, "shortest_Å": 2.44, "mean_Å": 2.52}}, "charge_e": 0.04, "volume_Å³": 17.7, "moment_μB": 0.0, "atoms_near": "N 0.82 1.88 -0.40; N -1.77 0.59 -1.05; N 2.00 -0.42 1.08; Si 0.61 -1.79 -1.53; Si -1.19 1.24 1.96; Hf 2.40 0.45 -1.27; Hf -0.53 0.25 -2.78; Hf 1.71 1.73 1.59; Hf -1.26 2.61 -0.43; Hf 1.85 -2.46 0.68; N -2.75 -1.39 0.72; Hf -2.81 -1.53 -1.27; Hf -3.46 0.66 0.65"}, "at_the_top": {"neighbours": {"Hf": {"count": 4, "shortest_Å": 2.63, "mean_Å": 2.96}, "N": {"count": 2, "shortest_Å": 2.36, "mean_Å": 2.44}, "Si": {"count": 1, "shortest_Å": 2.3, "mean_Å": 2.3}}, "charge_e": -0.36, "volume_Å³": 21.4, "moment_μB": 0.0}, "moving_most_across_the_top": "the guest", "at_the_end": {"neighbours": {"Hf": {"count": 7, "shortest_Å": 2.69, "mean_Å": 3.13}, "N": {"count": 4, "shortest_Å": 2.14, "mean_Å": 2.28}, "Si": {"count": 2, "shortest_Å": 2.42, "mean_Å": 2.71}}, "charge_e": 0.09, "volume_Å³": 18.1, "moment_μB": 0.0}, "jump_Å": 3.83, "neighbours_left_behind": 9, "other_atoms_that_moved_over_1_Å": [], "band": [[0.0, 0.0], [0.0, 0.02], [0.6, 0.39], [0.8, 0.4], [1.2, 0.78], [1.6, 0.94], [2.4, 0.12], [2.8, -0.9], [2.8, -0.94], [3.0, -0.44], [3.8, -0.44]], "band's_warnings": ["neb_end_point"], "other_bands'_tops_eV": ["0.94"], "moved_with_spin": false, "rise_in_the_cell's_pressure_from_start_to_top_GPa": -1.35, "estimated_change_at_a_relaxed_volume_eV": {"barrier": -0.04}}, "notes_on_the_results": {"doubts": ["Between its ends the band dips 0.5 eV below both, so the barrier isn't that of leaving the lowest state on the way."]}}, {"hop": 3, "cell": 2, "between_sites_of": "Hf", "doubts": ["Some of these results are doubtful; see the notes after them."], "barrier_eV": {"r²SCAN": 0.96, "PBEsol": 1.22, "RPBE": 0.9}, "end_over_start_eV": {"r²SCAN": 0.71, "PBEsol": 0.69, "RPBE": 0.68}, "substitution_energy_eV": {"PBEsol": 3.39, "RPBE": 3.12}, "binding_to_the_vacancy_eV": {"r²SCAN": -1.25, "PBEsol": -0.92, "RPBE": -1.18}, "activation_over_the_host's_own_atom_eV": {"r²SCAN": -0.63, "PBEsol": -0.59}, "barrier_of_the_host's_own_atom_eV": {"r²SCAN": 2.84, "PBEsol": 2.73, "RPBE": 2.54}, "log10_of_the_hop's_rate_per_s": {"100 °C": {"r²SCAN": -0.1, "PBEsol": -3.6, "RPBE": 0.8, "spread": 4.4}, "400 °C": {"r²SCAN": 6.0, "PBEsol": 4.0, "RPBE": 6.4, "spread": 2.4}}, "in_r²SCAN": {"with_no_vacancy": {"distance_from_the_site_Å": 0.5, "neighbours": {"Hf": {"count": 5, "shortest_Å": 2.76, "mean_Å": 3.15}, "N": {"count": 4, "shortest_Å": 2.11, "mean_Å": 2.24}, "Si": {"count": 1, "shortest_Å": 2.39, "mean_Å": 2.39}}, "charge_e": 0.22, "volume_Å³": 19.0, "moment_μB": 0.0}, "at_the_start": {"neighbours": {"Hf": {"count": 6, "shortest_Å": 2.88, "mean_Å": 3.32}, "N": {"count": 4, "shortest_Å": 2.02, "mean_Å": 2.18}, "Si": {"count": 1, "shortest_Å": 2.26, "mean_Å": 2.26}}, "charge_e": 0.26, "volume_Å³": 18.5, "moment_μB": 0.0, "atoms_near": "N 0.06 -1.85 0.80; N -2.02 0.19 0.54; N 1.79 -0.56 -1.20; Si 0.35 1.45 1.70; N -0.15 1.79 -1.53; Hf 0.75 0.50 -2.73; Hf 2.14 -1.99 0.35; Hf 0.93 3.08 -0.54; Hf -2.48 0.88 2.36"}, "at_the_top": {"neighbours": {"Hf": {"count": 4, "shortest_Å": 2.91, "mean_Å": 3.15}, "N": {"count": 2, "shortest_Å": 1.84, "mean_Å": 1.91}, "Si": {"count": 1, "shortest_Å": 2.27, "mean_Å": 2.27}}, "charge_e": 0.2, "volume_Å³": 22.2, "moment_μB": 1.2, "cell's_moment_μB": 2.0, "moment's_size_in_each_method_μB": {"r²SCAN": 1.2, "PBEsol": 0.7, "RPBE": 0.9}, "atoms_near": "N -1.71 -0.29 0.62; N 0.63 1.19 -1.44; Si 1.10 0.61 1.89; Hf 1.44 -0.37 -2.50; Hf 1.70 2.40 -0.26; N 0.73 -2.73 1.06; N 2.60 -1.35 -1.08; Hf -1.86 0.12 2.63; Hf -2.73 -2.16 0.64"}, "moving_most_across_the_top": "the guest", "at_the_end": {"neighbours": {"Hf": {"count": 4, "shortest_Å": 2.81, "mean_Å": 3.08}, "N": {"count": 4, "shortest_Å": 2.09, "mean_Å": 2.2}, "Si": {"count": 1, "shortest_Å": 2.45, "mean_Å": 2.45}}, "charge_e": 0.5, "volume_Å³": 16.5, "moment_μB": 0.0}, "jump_Å": 2.85, "neighbours_left_behind": 6, "other_atoms_that_moved_over_1_Å": [], "band": [[0.0, 0.0], [1.1], [1.6, 0.75], [1.7, 0.25], [1.9, 0.64], [2.1, 0.54], [2.2, 0.94], [2.4, 0.91], [2.9, 0.69]], "band's_warnings": ["neb_end_point"], "other_bands'_tops_eV": ["1.11"], "moved_with_spin": false, "rise_in_the_cell's_pressure_from_start_to_top_GPa": 0.75, "estimated_change_at_a_relaxed_volume_eV": {"barrier": -0.02}}, "notes_on_the_results": {"doubts": ["The single points' electronic states put r²SCAN's barrier about 0.2 eV lower than those in which the atoms were moved."]}}, {"hop": 4, "cell": 3, "between_sites_of": "Hf", "barrier_eV": {"r²SCAN": 0.86, "PBEsol": 0.66, "RPBE": 0.75}, "end_over_start_eV": {"r²SCAN": -0.13, "PBEsol": 0.02, "RPBE": -0.17}, "substitution_energy_eV": {"RPBE": 4.27}, "binding_to_the_vacancy_eV": {"PBEsol": -0.36, "RPBE": -0.37}, "activation_over_the_host's_own_atom_eV": {"PBEsol": -0.8, "RPBE": -0.43}, "barrier_of_the_host's_own_atom_eV": {"r²SCAN": 1.84, "PBEsol": 1.82, "RPBE": 1.55}, "vacancy's_formation_energy_with_no_guest_eV": {"r²SCAN": 2.15, "PBEsol": 2.54, "RPBE": 1.77}, "log10_of_the_hop's_rate_per_s": {"100 °C": {"r²SCAN": 1.2, "PBEsol": 4.0, "RPBE": 2.8, "spread": 2.8}, "400 °C": {"r²SCAN": 6.7, "PBEsol": 8.2, "RPBE": 7.5, "spread": 1.5}}, "in_r²SCAN": {"with_no_vacancy": {"distance_from_the_site_Å": 0.1, "neighbours": {"Hf": {"count": 10, "shortest_Å": 3.03, "mean_Å": 3.2}, "N": {"count": 6, "shortest_Å": 2.04, "mean_Å": 2.26}}, "volume_Å³": 14.8, "moment_μB": 0.0, "cell's_moment_μB": 0.4}, "at_the_start": {"neighbours": {"Hf": {"count": 6, "shortest_Å": 2.68, "mean_Å": 3.09}, "N": {"count": 6, "shortest_Å": 2.07, "mean_Å": 2.24}}, "charge_e": 0.93, "volume_Å³": 14.2, "moment_μB": 0.0, "atoms_near": "N 1.87 -0.10 0.89; N 0.60 -1.78 -1.06; N 0.28 0.92 -2.02; N -0.03 1.79 1.37; N -0.57 -1.41 1.67; N -2.28 0.49 -0.72; Hf 0.60 0.14 2.61; Hf -1.96 2.09 0.69; Hf 1.83 -0.53 -2.31; Hf 2.05 -2.14 0.40; N -1.97 -2.66 -0.78; Hf -1.78 0.87 -2.80; Hf -2.59 -1.10 2.09"}, "at_the_top": {"neighbours": {"Hf": {"count": 6, "shortest_Å": 2.89, "mean_Å": 3.1}, "N": {"count": 5, "shortest_Å": 2.08, "mean_Å": 2.24}}, "charge_e": 0.75, "volume_Å³": 16.5, "moment_μB": 0.0}, "moving_most_across_the_top": "Si, 3.2 Å from the guest", "at_the_end": {"neighbours": {"Hf": {"count": 7, "shortest_Å": 2.81, "mean_Å": 3.24}, "N": {"count": 3, "shortest_Å": 2.05, "mean_Å": 2.08}, "Si": {"count": 1, "shortest_Å": 2.33, "mean_Å": 2.33}}, "charge_e": 0.19, "volume_Å³": 18.6, "moment_μB": 0.6, "cell's_moment_μB": 0.1, "moment's_size_in_each_method_μB": {"r²SCAN": 0.6, "PBEsol": 0.0, "RPBE": 0.4}}, "jump_Å": 2.52, "neighbours_left_behind": 7, "other_atoms_that_moved_over_1_Å": [], "band": [[0.0, 0.0], [0.4, 0.64], [0.8, 0.87], [1.1, 0.4], [1.6, -0.07], [2.1, 0.78], [2.4, 0.7], [2.5, 0.06]], "band's_warnings": ["neb_end_point"], "moved_with_spin": false, "rise_in_the_cell's_pressure_from_start_to_top_GPa": -0.4, "estimated_change_at_a_relaxed_volume_eV": {"barrier": -0.02}}}], "run_times": ["r²SCAN relaxations and elastic bands in our DFT code, for a hop into a vacancy, 7 runs (111 atoms): 30 to 192 s each on one H200.", "searches for lower electronic states, and single points in r²SCAN, PBEsol and RPBE, in our DFT code, 12 runs (111 to 112 atoms): 36 to 159 s each on one H200.", "a search for paths on the learned potential PET-MAD-S 1.6, 4 runs (111 atoms): 484 to 1,116 s each on 4 vCPUs (AMD EPYC, Intel Xeon).", "r²SCAN relaxations in our DFT code, of a guest on the host's site, 4 runs (112 atoms): 209 to 364 s each on 8 vCPUs (AMD EPYC, Intel Xeon).", "r²SCAN relaxations and elastic bands in our DFT code, for a hop into a vacancy (111 atoms): 57 s on one H100.", "r²SCAN relaxation of an element's crystal in our DFT code, 2 runs (2 atoms): 12 to 15 s each on 8 vCPUs (AMD EPYC).", "PBEsol relaxation of an element's crystal in our DFT code, 2 runs (2 atoms): 9 to 10 s each on 8 vCPUs (AMD EPYC).", "RPBE relaxation of an element's crystal in our DFT code, 2 runs (2 atoms): 8 to 11 s each on 8 vCPUs (AMD EPYC).", "searches for lower electronic states, and single points in r²SCAN, PBEsol and RPBE, in our DFT code, 3 runs (112 atoms): 42 to 48 s each on one H100."]}